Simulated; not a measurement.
{"formula": "RbBiO3", "space_group": "R-3", "property": "band gap", "method": {"name": "HSE06, without phonons or spin–orbit coupling, but for the values that name the coupling", "program": "dft", "known_error": "In our tests on 150 semiconductors to which it gave 1 to 4 eV, HSE06 missed the measured gap by 0.3 eV on average, and was up to about 1 eV too narrow in ionic ones."}, "notes": ["HSE06's band edges were sought on its k-mesh, at points where the ground state's bands lie at or near their edges, and where its own levels pointed to a narrower gap. So a place that symmetry doesn't fix is usually taken from those bands, and is only rough.", "The change that spin–orbit coupling makes to the gap is from HSE06 made self-consistent with it.", "Coordinates of k are in the reciprocal axes of the conventional cell."], "structure": {"cell": {"a": 5.737, "c": 19.348}, "sites": [["Rb", "6c", 0, 0, 0.1391], ["Bi", "6c", 0, 0, 0.3365], ["O", "18f", 0.0061, 0.4094, 0.9367]], "relaxed_in": "r²SCAN", "starting_structure": "a calculated one from the Open Quantum Materials Database"}, "values": {"band_gap_eV": 2.54, "gap_type": "indirect", "valence_top_at": "near k = (0.27, −0.21, 0.71)", "conduction_bottom_at": "Γ", "least_direct_gap_eV": 2.68, "least_direct_gap_at": "Γ", "band_gap_with_spin_orbit_eV": 2.57, "least_direct_gap_with_spin_orbit_eV": 2.69}, "ground_state": {"method": "r²SCAN", "program": "dft", "energy_above_hull_meV_per_atom": 0, "band_gap_eV": 1.69, "band_gap_with_spin_orbit_eV": 1.72, "magnetic_order": "none"}, "run_times": {"this_property": ["HSE06 single point with band energies, 2 runs (10 atoms, bands at 1 k-point): 13 s (4×4×4 k-mesh) and 17 s (25 k-points) on 16 vCPUs (Intel Xeon).", "HSE06+SOC single point with band energies (10 atoms, 25 k-points, bands at 1 k-point): 61 s on 16 vCPUs (Intel Xeon).", "Together these used 24 vCPU-minutes."]}}